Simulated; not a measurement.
{"film": "Ru", "face": "Ru(0001)", "precursor": "Ru(CH2CHCH2)2(cod)", "co_reactants": ["O3"], "abbreviations": {"cod": "1,5-cyclooctadiene, C8H12"}, "about": "A calculated cycle of thermal atomic layer deposition (ALD), in growth on one face of the film itself, so it says nothing of nucleation on another material. Its values are calculated, and use a measurement only where they say so. The precursor and the process may never have been tried, and volatility wasn't calculated. * marks an adsorbed species, (g) a gas and (s) a solid. Formulas show which atoms are joined, and no multiple bonds.", "caveat": "In rev-vdW-DF2's tests of this slab with Cl, CO and an adatom, a finer k-mesh than the energies' moved an energy of adsorption by up to 0.01 eV (0.5%), a wider cell (where the site was the same) by 0.01 eV (0.6%), and more held layers by 0.07 eV (3.3%), where the percentages are of those energies' mean size.", "series": ["Thermal ALD on Ru(0001) with O3, in which the metal's precursor changes", "Thermal ALD on Ru(0001) from Ru(CH2CHCH2)2(cod), in which the co-reactant changes", "Thermal ALD from Ru(CH2CHCH2)2(cod) and O3, in which the film or its face changes"], "conditions": "Ru(CH2CHCH2)2(cod) at 10 Pa for 2 s, then O3 at 100 Pa for 10 s, each followed by 5 s in vacuum.", "method": {"slab": "The slab was cut from the crystal at rev-vdW-DF2's lattice (a = 2.711, c = 4.276 Å), and is 6.4 Å thick, with its lowest 50% of atoms held.", "dft": "Plane-wave PAW DFT in our DFT code. Each adsorbed fragment and each step was calculated alone on a slab about 11 to 14 Å wide. Learned potentials proposed poses and paths, and rev-vdW-DF2 gave the structures and the adsorbates' harmonic vibrations. r²SCAN+rVV10, optB88-vdW and RPBE are single points on those. optB88-vdW is close kin to rev-vdW-DF2, so their agreement shows little. RPBE has no dispersion, and can leave a molecule unbound on those structures, which acts as a false barrier to its landing, so its kinetics means little for bulky precursors.", "network": "The steps were listed by rule: the loss of each ligand, the scissions of small fragments, chosen transfers of H and of ligands, and the ways to volatile products. A step outside that list may be faster. A metal complex or silane that any of our cycles doses is taken only in the pose in which it lands, even where a step makes it on the face. Some have a form that is lower by 0.2 to about 2 eV, so such a step can be far too slow. A larger ligand breaks down only by the one or two routes that a rough search with the learned potential PET-MAD found easiest, and takes H in one order. That choice matters: for one Ru precursor, adding other cycles' carbon fragments cut the growth 7 to 600 times, and the precursor's own deposition thousands of times.", "rates": "Harmonic transition-state theory, on the adsorbates' own modes less a saddle's lowest, with those under 50 cm⁻¹ raised to that, and ideal gases with their full entropy. There's no tunnelling, and equivalent paths count once. Diffusion and a molecule's landing in its adsorbed state are assumed to have no barrier. An atom joins or leaves a solid, with no barrier, as a bare adatom. On a flat face a lone one usually lies well above the solid, so the last ligand may leave more easily at a real step or island. A metal atom can also do so with one of the face's O, as at a kink, and in a further run with one halogen. Either can give etching, which may or may not be real. Where DFT's layers of a compound film's own elements, or of Al or Zn, gather into islands, atoms also pass straight between those and the solids, which can speed etching as well as growth, though a step's values are a lone adatom's. Other atoms first have to leave theirs.", "simulation": "Our own mean-field rate equations, with 15 sites a nm² and nothing fitted to measurements, ran from the clean face for up to 100 cycles. Residues can go on building up for thousands, so even a growth that isn't marked as still changing may later fall, or stop. By-products never return, one with a metal, Si or B but no C or H leaves no faster than its vapour pressure in that functional allows (where it isn't also a reactant, and the calculated solids and 100 Pa of O2 can make it up; RPBE's is often many powers of ten above the others', and can give false etching), and the face keeps its structure. In a cycle, residues stay on top and block the face, and a solid that their chemical potentials favour is only noted. The precursor was also run by itself, on the steps that all its cycles on this face share, and once more with its metal's carbides, nitrides, oxides and phosphides free to grow and one atomic layer of the film within reach. Any carbon of its own can also become graphite, with no barrier, in a third such run, and in no other. In those three its own O, and its N except on a nitride, are crowded as its other fragments are. No other solid has a surface of its own, so the model can miss the growth of an oxide that ends a real window. The cycles ended sooner only where they repeated exactly, or were very slow to integrate. Any others are marked as still changing if their deposit varied by over 5% plus 0.005 atoms a nm² in the last 30, unless they swing. A swing's mean can depend on the time steps. Bare foreign adatoms that are under 1e-20 a site name no solid, unless the face also holds islands of them, or bare carbon chains.", "crowding": "A fragment's binding weakens as in DFT's layers of it, or of one with the same two or more atoms other than H, and steeply beyond the densest, which a small cell can make too sharp for a large ligand. Any other, and NH3, is raised by the layer's spreading pressure times its van der Waals footprint, and if it's volatile by at most its binding. Any attraction in DFT's layers is left out, unless single atoms gather into islands. A gas with a calculated vapour pressure counts as volatile above 1e-4 Pa, a sharp switch that can itself start or stop the growth. Only this cycle's own layers lend their curves, so another cycle on this face may crowd the same fragment differently. A molecule that may lie on top of the layer takes almost no room, so one that evaporates slowly can pile up past a layer. A metal complex's saddle is raised as its reactants are, and any other by the mean of its two sides. There are no hydrogen bonds between unlike species, so NH3 and H2O are hindered too much. In 5678 of our rev-vdW-DF2 calculations of a fragment or a saddle in a layer of another, made after this rule was chosen, the mean rise was 0.52 eV, and 0.80 eV by this rule, whose mean error was 0.50 eV (77% of the rises' mean size). 40% of those layers were of O, CO, Cl or F, and 75% on pure metals. A full layer can jam, since a step's products need their whole size in it, which can give a false lack of growth. Growth can be very sensitive to those sizes: making one residue 7% smaller cut one cycle's a hundredfold, and giving fragments that differ only in H their own sizes, in place of one, moved some onsets by over 200 K, in several functionals alike. The model also assumes that H crowds only H, that bare metal atoms crowd only each other, that a co-reactant's own O, N, halogen, Si, B, Al or Zn species crowd only each other (but for O beside a halide or oxide precursor), and that all the rest crowd each other. In DFT's layers those groups do crowd each other. The assumption stands in for a real layer's defects and for reactions on top of it, so the groups' amounts can add up to more than a real face holds. One further run has a single group. Where a layer was calculated in two cells, and its lone fragment binds more strongly in the wider one than in the narrower, that gain is left out, as is any smaller repulsion."}, "checks_against_measurements": ["This model missed our pass mark against published processes (70% of each outcome right, and temperatures within 50 K, better than guessing their median and 75% in order). So did an earlier version, whose cases guided its changes. It ran at its own doses, on flat faces, and is fitted to no case, but wasn't built blind to any. Growth counted, self-limited or not, at any temperature that the paper tried, unless one foreign solid stayed favoured. The figures are rev-vdW-DF2's. Its new cases are too few for a pass. Of 6 processes that grew the metal, it grew it in 3, but all of those are just old cases with one more dose. In 6 that grew an oxide or a nitride, it grew no metal, but nothing else either. For 7 precursors, its temperatures of decomposition were a mean 219 K from the published ones (42% of the absolute temperature; +162 K with its sign), or 120 K (23%; +40 K) if their carbon can become graphite, against 85 K for guessing their median. Many of the published ones are only upper bounds, and one is disputed. On the old cases, which are no test of the changes, it grew the metal in 19 of the 24 that did (RPBE in 4, and rev-vdW-DF2 in 2 if every adsorbate crowds every other), and wrongly in 3 of the 11 that didn't. It was off by 78 K (16%; +58 K) in 18 lowest reported temperatures of growth, against 47 K for guessing, and by 267 K (50%; +255 K) in 8 of decomposition, or 126 K (24%; +37 K) with graphite, against 86 K. Temperatures outside 50 to 650 °C count as those ends, and without graphite 9 of the 15 precursors didn't decompose below 650 °C. Most of the processes that grew the metal burn the ligands of Ru, Rh or Ir, and none confirms the model's growth from a chloride, or of a silicide or an aluminide.", "Against the tabulated enthalpies of 26 whole reactions of 12 precursors (halides, carbonyls and RuO₄), for each molecule of precursor, the mean absolute error was 1.57 eV (47% of the mean size) in rev-vdW-DF2, 1.59 (47%) in r²SCAN+rVV10, 1.94 (57%) in optB88-vdW and 1.76 (52%) in RPBE. Every one was too far uphill in every method, so the methods' spread doesn't show this error. VASP repeated three of them in all but RPBE, and was a further 0.05 to 0.36 eV uphill (2% to 13% of the error). In rev-vdW-DF2, 93 differences between them of over 0.3 eV (5.1 on average) were 15% off, and 95% had the right sign. So rev-vdW-DF2 missed our pass mark (0.5 eV and 15%). For 3 that burn two precursors' ligands, the mean absolute error was 5.53 eV (8.9% of the mean size) in rev-vdW-DF2, 4.46 (7.1%) in r²SCAN+rVV10, 5.67 (9.1%) in optB88-vdW and 4.88 (7.8%) in RPBE. So rev-vdW-DF2 missed our pass mark (the same).", "Against 15 barriers of small molecules on Ru, Rh, Ir and NiAl, derived from measurements (three are those of functionals that match molecular beams, one of them RPBE), the mean absolute error was 0.41 eV (46% of the mean size) in rev-vdW-DF2, 0.50 (55%) in r²SCAN+rVV10, 0.35 (39%) in optB88-vdW and 0.16 (18%) in RPBE. On average rev-vdW-DF2 put the 7 from the gas 0.56 eV (77%) too low, the 5 splittings on the surface 0.29 eV (31%) too low and the 3 recombinations 0.28 eV (22%) too high. In rev-vdW-DF2, 29 differences between them of over 0.2 eV (0.87 on average) were 58% off, and 86% had the right sign. So rev-vdW-DF2 missed our pass mark (0.2 eV and 25%, with differences under 50% off and 85% right in sign). RPBE met it. Trends between faces are barely tested. No measured case had a halogen, a precursor or a large ligand, or was on Mo or a silicide.", "Against 9 binding energies of H, O and small molecules on Ru, Rh and Ir, derived from measurements, the mean absolute error was 0.33 eV (29% of the mean size) in rev-vdW-DF2, 0.49 (43%) in r²SCAN+rVV10, 0.33 (29%) in optB88-vdW and 0.29 (25%) in RPBE. In rev-vdW-DF2, all of them were too strong. RPBE's error is mostly that of NH₃ and two alkanes, which it binds too weakly or not at all. In rev-vdW-DF2, 7 differences between them of over 0.2 eV (0.61 on average) were 25% off, and 100% had the right sign. So rev-vdW-DF2 missed our pass mark (0.2 eV and 25%, with differences under 50% off and 85% right in sign). Trends between faces are barely tested. No measured case had a halogen, a precursor or a large ligand, or was on Mo or a compound."], "this_network": {"fragments": 117, "steps": {"with a saddle": 212, "with no saddle on their lowest proposed path": 3, "with an estimated top": 6, "dropped, since a fragment of theirs falls apart by itself": 1}, "layers": 12}, "how_steps_are_given": "Each functional's list is the reaction energy and the barrier (electronic, in eV), and log10 of the rate constant per second at 200, 300 and 400 °C. All are for the bare face, and count from reactants that lie apart, so crowding changes them. A rate is the constant times each reactant's coverage, and a landing's is for one site at its dose's pressure. The bonds and the prefactor are rev-vdW-DF2's, and the prefactor goes with the electronic barrier at 300 °C. The lists of fastest steps rank only scissions, chosen transfers and desorption, and not additions or most other reverse steps, which may be faster.", "cycle": {"simulation": "rev-vdW-DF2's at 400 °C", "outcome": "self-limited growth", "its last cycle's balance for each Ru atom, to two figures, without traces but with side reactions, which an endless supply of gas can make huge": "Ru(CH2CHCH2)2(cod)(g) + 1.1e+07 O3(g) → Ru(s) + 11 CO2(g) + 2.9 CO(g) + 10 H2(g) + 1.6e+07 O2(g) + 0.61 H2O(g)", "route": "One closed route along that cycle's net flows, for one unit of Ru. Others run beside it, so its net reaction needn't be the balance.", "net": {"reaction": "Ru(CH2CHCH2)2(cod)(g) + 28 O3(g) → Ru(s) + 14 CO2(g) + 11 H2(g) + 28 O2(g)", "electronic energy, and free energy at 200, 300 and 400 °C with each gas at 1 bar, in eV": {"rev-vdW-DF2": [-91.49, -108.81, -112.11, -115.37], "r²SCAN+rVV10": [-103.78, -121.1, -124.4, -127.66], "optB88-vdW": [-93.26, -110.58, -113.87, -117.13], "RPBE": [-96.4, -113.72, -117.02, -120.28]}, "agreement": "The functionals agree on the sign at 300 °C, where they differ by up to 12.29 eV, or 11% of its mean size.", "by_other_methods": {"about": "Enthalpy at 298 K, partly from measurement. The gases and the solid's free atoms are in each method, in Gaussians, with rev-vdW-DF2's vibrations. The atoms condense by their elements' measured enthalpies of sublimation (CRC Handbook, 2000), and a compound forms from its elements in rev-vdW-DF2. It has no spin–orbit coupling, whose lowering of a heavy atom would put deposition further downhill. No rate or simulation uses it. Against the tabulated enthalpies of 12 reductions of gaseous halides and oxides by H₂, the mean absolute error was 0.46 eV (20% of the mean size) in ωB97M-V, 0.55 (23%) in ωB97M(2) and 0.35 (15%) in CCSD(T). So ωB97M-V missed our pass mark (0.5 eV and 15%). On the 26 reactions by which the slabs' methods were checked, the mean absolute error was 0.72 eV (21% of the mean size) in ωB97M-V, 0.85 (25%) in ωB97M(2) and 0.32 (9.4%) in CCSD(T). On the 3 that burn ligands, the mean absolute error was 1.68 eV (2.7% of the mean size) in ωB97M-V, 1.68 (2.7%) in ωB97M(2) and 0.32 (2.1%) in CCSD(T) (on the 1 that gave a value). No scored case had Rh or Ir.", "enthalpy_at_25_°C_eV": {"CCSD(T)": -102.42, "ωB97M-V": -111.17, "ωB97M(2)": -109.7}}}, "doses": [{"dose": "Ru(CH2CHCH2)2(cod)", "sum": "Ru(CH2CHCH2)2(cod)(g) → Ru(s) + 2 CCHCHC* + 9 H2(g) + 6 C*", "steps": [{"step": "Ru(CH2CHCH2)2(cod)(g) → Ru(CH2CHCH2)2(cod)*", "rev-vdW-DF2": [-1.47, 0.0, 3.7, 3.6, 3.6], "r²SCAN+rVV10": [-1.88, 0.0, 3.7, 3.6, 3.6], "optB88-vdW": [-1.45, 0.0, 3.7, 3.6, 3.6], "RPBE": [0.48, 0.48, -5.5, -4.6, -4.0]}, {"step": "Ru(CH2CHCH2)2(cod)* → Ru(CH2CHCH2)(CH2CHCH)(cod)* + H*", "rev-vdW-DF2": [-2.58, 0.21, 11.8, 12.0, 12.2], "r²SCAN+rVV10": [-2.92, 0.23, 11.6, 11.8, 12.0], "optB88-vdW": [-2.2, 0.25, 11.3, 11.6, 11.8], "RPBE": [-1.27, 0.24, 11.5, 11.7, 11.9], "bonds_at_the_saddle": "C–H 1.54 Å", "log10_prefactor": 13.8}, {"step": "Ru(CH2CHCH2)(CH2CHCH)(cod)* → Ru(CH2CHCH2)(cod)* + CH2CHCH*", "rev-vdW-DF2": [-0.14, 0.71, 6.0, 7.4, 8.3], "r²SCAN+rVV10": [-0.21, 0.73, 5.7, 7.2, 8.2], "optB88-vdW": [-0.05, 0.67, 6.4, 7.7, 8.6], "RPBE": [-0.31, 0.48, 8.5, 9.4, 10.1], "bonds_at_the_saddle": "Ru–C 2.96 Å", "log10_prefactor": 13.6}, {"step": "Ru(CH2CHCH2)(cod)* → Ru(cod)* + CH2CHCH2*", "rev-vdW-DF2": [-0.22, 0.23, 11.2, 11.7, 12.0], "r²SCAN+rVV10": [-0.25, 0.27, 10.8, 11.3, 11.7], "optB88-vdW": [-0.23, 0.16, 12.0, 12.3, 12.5], "RPBE": [-0.41, 0.08, 12.8, 13.0, 13.1], "bonds_at_the_saddle": "Ru–C 3.07 Å", "log10_prefactor": 13.7}, {"step": "Ru(cod)* → Ru(cyclo[CCH2CH2CHCHCH2CH2CH])* + H*", "rev-vdW-DF2": [-0.49, 0.21, 11.7, 11.9, 12.0], "r²SCAN+rVV10": [-0.56, 0.21, 11.7, 11.9, 12.0], "optB88-vdW": [-0.36, 0.32, 10.6, 11.0, 11.2], "RPBE": [-0.09, 0.35, 10.3, 10.7, 11.0], "bonds_at_the_saddle": "C–H 1.53 Å", "log10_prefactor": 13.7}, {"step": "Ru(cyclo[CCH2CH2CHCHCH2CH2CH])* → Ru* + cyclo[CCH2CH2CHCHCH2CH2CH]*", "note": "Its top isn't a converged saddle, but is held where a learned potential's was.", "rev-vdW-DF2": [-0.08, 1.02, 2.7, 4.5, 5.8], "r²SCAN+rVV10": [-0.18, 1.01, 2.8, 4.5, 5.8], "optB88-vdW": [0.08, 1.02, 2.7, 4.5, 5.8], "RPBE": [0.38, 1.38, -1.1, 1.3, 3.1], "log10_prefactor": 13.4}, {"step": "cyclo[CCH2CH2CHCHCH2CH2CH]* → cyclo[CCCH2CH2CHCHCH2CH2]* + H*", "rev-vdW-DF2": [-0.56, 0.07, 13.0, 13.1, 13.1], "r²SCAN+rVV10": [-0.59, 0.08, 13.0, 13.1, 13.1], "optB88-vdW": [-0.55, 0.08, 13.0, 13.1, 13.1], "RPBE": [-0.55, 0.06, 13.0, 13.1, 13.1], "bonds_at_the_saddle": "C–H 1.49 Å", "log10_prefactor": 13.7}, {"step": "cyclo[CCCH2CH2CHCHCH2CH2]* → cyclo[CCCH2CH2CHCHCH2CH]* + H*", "rev-vdW-DF2": [-0.34, 0.29, 11.2, 11.5, 11.8], "r²SCAN+rVV10": [-0.36, 0.3, 11.1, 11.4, 11.7], "optB88-vdW": [-0.2, 0.44, 9.6, 10.2, 10.7], "RPBE": [-0.14, 0.49, 9.1, 9.8, 10.3], "bonds_at_the_saddle": "C–H 1.57 Å", "log10_prefactor": 14.1}, {"step": "cyclo[CCCH2CH2CHCHCH2CH]* → cyclo[CCCH2CH2CCHCH2CH]* + H*", "rev-vdW-DF2": [-0.15, 0.31, 11.0, 11.4, 11.7], "r²SCAN+rVV10": [-0.15, 0.32, 10.8, 11.3, 11.6], "optB88-vdW": [-0.11, 0.34, 10.6, 11.1, 11.4], "RPBE": [-0.08, 0.37, 10.3, 10.9, 11.2], "bonds_at_the_saddle": "C–H 1.64 Å", "log10_prefactor": 14.1}, {"step": "cyclo[CCCH2CH2CCHCH2CH]* → cyclo[CCCH2CH2CCCH2CH]* + H*", "rev-vdW-DF2": [-0.38, 0.26, 11.3, 11.7, 11.9], "r²SCAN+rVV10": [-0.47, 0.22, 11.8, 12.1, 12.3], "optB88-vdW": [-0.32, 0.32, 10.7, 11.2, 11.5], "RPBE": [-0.32, 0.32, 10.8, 11.2, 11.5], "bonds_at_the_saddle": "C–H 1.50 Å", "log10_prefactor": 14.0}, {"step": "cyclo[CCCH2CH2CCCH2CH]* → CCH2CH2CCCH2CHC*", "rev-vdW-DF2": [-0.95, 0.44, 8.4, 9.2, 9.7], "r²SCAN+rVV10": [-1.05, 0.43, 8.5, 9.3, 9.8], "optB88-vdW": [-0.97, 0.46, 8.2, 9.0, 9.6], "RPBE": [-1.09, 0.41, 8.7, 9.4, 9.9], "bonds_at_the_saddle": "C–C 1.92 Å", "log10_prefactor": 13.0}, {"step": "CCH2CH2CCCH2CHC* → CCH2CH2CCCHCHC* + H*", "rev-vdW-DF2": [-0.16, 0.68, 7.8, 8.8, 9.5], "r²SCAN+rVV10": [-0.22, 0.69, 7.8, 8.8, 9.5], "optB88-vdW": [-0.06, 0.84, 6.2, 7.4, 8.4], "RPBE": [-0.02, 0.82, 6.4, 7.6, 8.5], "bonds_at_the_saddle": "C–H 1.55 Å", "log10_prefactor": 14.8}, {"step": "CCH2CH2CCCHCHC* → CCHCH2CCCHCHC* + H*", "rev-vdW-DF2": [-0.14, 0.5, 8.7, 9.5, 10.0], "r²SCAN+rVV10": [-0.2, 0.46, 9.1, 9.8, 10.3], "optB88-vdW": [-0.07, 0.58, 7.8, 8.8, 9.4], "RPBE": [0.02, 0.67, 6.9, 8.0, 8.7], "bonds_at_the_saddle": "C–H 1.56 Å", "log10_prefactor": 13.9}, {"step": "CCHCH2CCCHCHC* → CCH2CHC* + CCHCHC*", "rev-vdW-DF2": [-0.5, 0.86, 4.6, 6.2, 7.2], "r²SCAN+rVV10": [-0.59, 0.9, 4.2, 5.8, 6.9], "optB88-vdW": [-0.45, 0.92, 4.1, 5.7, 6.8], "RPBE": [-0.54, 0.88, 4.4, 6.0, 7.0], "bonds_at_the_saddle": "C–C 1.90 Å", "log10_prefactor": 13.7}, {"step": "CCH2CHC* → CCHCHC* + H*", "rev-vdW-DF2": [-0.41, 0.36, 10.3, 10.8, 11.1], "r²SCAN+rVV10": [-0.47, 0.34, 10.6, 11.0, 11.3], "optB88-vdW": [-0.33, 0.46, 9.3, 9.9, 10.4], "RPBE": [-0.29, 0.48, 9.1, 9.8, 10.3], "bonds_at_the_saddle": "C–H 1.50 Å", "log10_prefactor": 14.0}, {"step": "CH2CHCH2* → CH2CHCH* + H*", "rev-vdW-DF2": [-0.32, 0.31, 10.7, 11.1, 11.4], "r²SCAN+rVV10": [-0.4, 0.27, 11.1, 11.4, 11.7], "optB88-vdW": [-0.25, 0.38, 10.0, 10.5, 10.9], "RPBE": [-0.26, 0.36, 10.2, 10.7, 11.0], "bonds_at_the_saddle": "C–H 1.56 Å", "log10_prefactor": 13.8}, {"step": "CH2CHCH* → CH2CHC* + H*", "times": "2", "rev-vdW-DF2": [-0.35, 0.23, 11.4, 11.7, 11.9], "r²SCAN+rVV10": [-0.4, 0.23, 11.4, 11.7, 12.0], "optB88-vdW": [-0.33, 0.25, 11.2, 11.5, 11.8], "RPBE": [-0.34, 0.23, 11.4, 11.7, 11.9], "bonds_at_the_saddle": "C–H 1.57 Å", "log10_prefactor": 13.8}, {"step": "CH2CHC* → CHCHC* + H*", "times": "2", "rev-vdW-DF2": [-0.23, 0.33, 10.7, 11.1, 11.4], "r²SCAN+rVV10": [-0.26, 0.33, 10.7, 11.1, 11.4], "optB88-vdW": [-0.18, 0.38, 10.1, 10.7, 11.0], "RPBE": [-0.17, 0.38, 10.1, 10.7, 11.1], "bonds_at_the_saddle": "C–H 1.59 Å", "log10_prefactor": 14.0}, {"step": "CHCHC* → CCHC* + H*", "times": "2", "rev-vdW-DF2": [0.09, 0.65, 7.6, 8.6, 9.3], "r²SCAN+rVV10": [0.06, 0.66, 7.5, 8.5, 9.2], "optB88-vdW": [0.17, 0.73, 6.7, 7.9, 8.7], "RPBE": [0.14, 0.7, 7.0, 8.1, 8.9], "bonds_at_the_saddle": "C–H 1.67 Å", "log10_prefactor": 14.3}, {"step": "CCHC* → CHC* + C*", "times": "2", "rev-vdW-DF2": [-0.33, 0.91, 4.3, 5.9, 7.1], "r²SCAN+rVV10": [-0.47, 0.86, 4.7, 6.3, 7.4], "optB88-vdW": [-0.3, 0.95, 3.9, 5.6, 6.8], "RPBE": [-0.27, 0.96, 3.7, 5.5, 6.7], "bonds_at_the_saddle": "C–C 1.90 Å", "log10_prefactor": 13.9}, {"step": "CHC* → CH* + C*", "times": "2", "rev-vdW-DF2": [-0.3, 1.04, 2.1, 3.9, 5.3], "r²SCAN+rVV10": [-0.41, 1.07, 1.8, 3.7, 5.1], "optB88-vdW": [-0.32, 1.03, 2.2, 4.0, 5.4], "RPBE": [-0.26, 1.05, 2.0, 3.9, 5.2], "bonds_at_the_saddle": "C–C 2.12 Å", "log10_prefactor": 13.1}, {"step": "CH* → C* + H*", "times": "2", "rev-vdW-DF2": [0.05, 0.84, 5.2, 6.6, 7.6], "r²SCAN+rVV10": [-0.04, 0.82, 5.4, 6.8, 7.8], "optB88-vdW": [0.11, 0.9, 4.6, 6.1, 7.2], "RPBE": [0.12, 0.9, 4.7, 6.2, 7.2], "bonds_at_the_saddle": "C–H 1.62 Å", "log10_prefactor": 14.1}, {"step": "2 H* → H2*, with no saddle by assumption", "times": "9", "note": "Many starts of H2* fell apart as they relaxed on the learned potential PET-MAD, so the simulation lets it split and rejoin with no saddle, beside any path that has one. DFT didn't test that.", "reaction_energy_eV": {"rev-vdW-DF2": 0.71, "r²SCAN+rVV10": 0.77, "optB88-vdW": 0.67, "RPBE": 0.66}}, {"step": "H2* → H2(g)", "times": "9", "rev-vdW-DF2": [0.52, 0.52, 9.1, 9.9, 10.5], "r²SCAN+rVV10": [0.69, 0.69, 7.3, 8.5, 9.3], "optB88-vdW": [0.44, 0.44, 9.9, 10.6, 11.1], "RPBE": [0.28, 0.28, 11.6, 12.0, 12.3], "log10_prefactor": 14.5}, {"step": "Ru* → Ru(s)", "reaction_energy_eV": {"rev-vdW-DF2": -1.34, "r²SCAN+rVV10": -1.37, "optB88-vdW": -1.26, "RPBE": -1.24}}]}, {"dose": "O3", "sum": "2 CCHCHC* + 28 O3(g) + 6 C* → 14 CO2(g) + 2 H2(g) + 28 O2(g)", "steps": [{"step": "CCHCHC* → CHCHC* + C*", "times": "2", "rev-vdW-DF2": [0.28, 1.3, -0.4, 1.9, 3.6], "r²SCAN+rVV10": [0.14, 1.3, -0.4, 2.0, 3.6], "optB88-vdW": [0.3, 1.33, -0.7, 1.7, 3.4], "RPBE": [0.34, 1.35, -1.0, 1.5, 3.2], "bonds_at_the_saddle": "C–C 2.00 Å", "log10_prefactor": 13.4}, {"step": "O3(g) → O2* + O*", "times": "28", "note": "No minimum was found for O3*, whose pieces stand for it.", "rev-vdW-DF2": [-5.37, 0.0, 5.1, 5.0, 5.0], "r²SCAN+rVV10": [-5.83, 0.0, 5.1, 5.0, 5.0], "optB88-vdW": [-5.46, 0.0, 5.1, 5.0, 5.0], "RPBE": [-4.38, 0.0, 5.1, 5.0, 5.0]}, {"step": "CHCHC* → CCHC* + H*", "times": "2", "values": "as above"}, {"step": "CCHC* → CHC* + C*", "times": "2", "values": "as above"}, {"step": "CHC* + O* → CHCO*", "times": "2", "rev-vdW-DF2": [0.84, 2.14, -9.6, -5.6, -2.8], "r²SCAN+rVV10": [0.98, 2.37, -12.0, -7.6, -4.5], "optB88-vdW": [0.85, 2.1, -9.2, -5.3, -2.5], "RPBE": [0.65, 2.05, -8.7, -4.9, -2.2], "bonds_at_the_saddle": "C–O 1.81 Å", "log10_prefactor": 13.2}, {"step": "CHCO* → CO* + CH*", "times": "2", "rev-vdW-DF2": [-0.89, 0.36, 10.0, 10.6, 11.1], "r²SCAN+rVV10": [-0.95, 0.43, 9.3, 10.1, 10.6], "optB88-vdW": [-0.99, 0.34, 10.2, 10.8, 11.3], "RPBE": [-1.11, 0.26, 11.1, 11.5, 11.9], "bonds_at_the_saddle": "C–C 1.74 Å", "log10_prefactor": 13.8}, {"step": "O2* → O2(g)", "times": "28", "rev-vdW-DF2": [1.0, 1.0, 5.8, 7.5, 8.7], "r²SCAN+rVV10": [0.82, 0.82, 7.7, 9.1, 10.1], "optB88-vdW": [1.02, 1.02, 5.5, 7.3, 8.5], "RPBE": [0.36, 0.36, 12.6, 13.1, 13.1], "log10_prefactor": 16.3}, {"step": "CH* → C* + H*", "times": "2", "values": "as above"}, {"step": "C* + O* → CO*", "times": "12", "rev-vdW-DF2": [0.25, 2.28, -10.4, -6.1, -3.2], "r²SCAN+rVV10": [0.44, 2.51, -12.7, -8.1, -4.8], "optB88-vdW": [0.18, 2.3, -10.6, -6.3, -3.3], "RPBE": [-0.21, 2.21, -9.6, -5.5, -2.6], "bonds_at_the_saddle": "C–O 1.77 Å", "log10_prefactor": 13.9}, {"step": "CO* + O* → CO2*", "times": "14", "rev-vdW-DF2": [1.39, 1.67, -4.9, -1.8, 0.4], "r²SCAN+rVV10": [1.45, 1.85, -6.7, -3.3, -0.9], "optB88-vdW": [1.46, 1.68, -5.0, -1.9, 0.3], "RPBE": [1.5, 1.68, -4.9, -1.8, 0.3], "bonds_at_the_saddle": "O–C 1.69 Å", "log10_prefactor": 12.9}, {"step": "CO2* → CO2(g)", "times": "14", "rev-vdW-DF2": [0.5, 0.5, 10.9, 11.8, 12.4], "r²SCAN+rVV10": [0.74, 0.74, 8.3, 9.7, 10.6], "optB88-vdW": [0.45, 0.45, 11.4, 12.2, 12.8], "RPBE": [-0.37, 0.0, 13.0, 13.1, 13.1], "log10_prefactor": 16.2}, {"step": "2 H* → H2*, with no saddle by assumption", "times": "2", "values": "as above"}, {"step": "H2* → H2(g)", "times": "2", "values": "as above"}]}]}, "competing_reactions": {"fastest_steps_of_each_reactant_and_ligand": {"Ru(CH2CHCH2)2(cod)*": [{"step": "Ru(CH2CHCH2)2(cod)* → Ru(CH2CHCH2)(CH2CCH2)(cod)* + H*", "rev-vdW-DF2": [-2.12, 0.35, 11.9, 12.1, 12.3], "r²SCAN+rVV10": [-2.43, 0.32, 12.2, 12.4, 12.5], "optB88-vdW": [-1.65, 0.52, 10.1, 10.6, 11.0], "RPBE": [-0.76, 1.12, 3.8, 5.4, 6.5], "bonds_at_the_saddle": "C–H 1.38 Å", "log10_prefactor": 15.2}, {"step": "Ru(CH2CHCH2)2(cod)* → Ru(CH2CHCH2)(CH2CHCH)(cod)* + H*", "values": "as above"}, {"step": "Ru(CH2CHCH2)2(cod)* → Ru(CH2CHCH2)(cod)* + CH2CHCH2*", "note": "Its top isn't a converged saddle, but is held where a learned potential's was.", "rev-vdW-DF2": [-2.39, 0.43, 9.5, 10.2, 10.7], "r²SCAN+rVV10": [-2.73, 0.46, 9.3, 10.0, 10.5], "optB88-vdW": [-2.0, 0.44, 9.5, 10.2, 10.7], "RPBE": [-1.31, 0.44, 9.5, 10.2, 10.7], "log10_prefactor": 14.0}, {"step": "Ru(CH2CHCH2)2(cod)* → Ru(CH2CHCH2)2(cod)(g)", "rev-vdW-DF2": [1.47, 1.47, 1.4, 4.2, 6.1], "r²SCAN+rVV10": [1.88, 1.88, -3.0, 0.6, 3.0], "optB88-vdW": [1.45, 1.45, 1.6, 4.3, 6.2], "RPBE": [-0.48, 0.0, 13.0, 13.1, 13.1], "log10_prefactor": 17.1}], "CH2CHCH2*": [{"step": "CH2CHCH2* → CH2CHCH* + H*", "values": "as above"}, {"step": "CH2CHCH2* → CH2CCH2* + H*", "rev-vdW-DF2": [-0.11, 0.4, 9.6, 10.3, 10.7], "r²SCAN+rVV10": [-0.1, 0.45, 9.2, 9.9, 10.4], "optB88-vdW": [-0.12, 0.36, 10.1, 10.7, 11.1], "RPBE": [-0.14, 0.32, 10.5, 11.0, 11.3], "bonds_at_the_saddle": "C–H 1.62 Å", "log10_prefactor": 13.8}, {"step": "CH2CHCH2* + O* → CH2CHCH* + OH*", "rev-vdW-DF2": [0.41, 1.46, -1.2, 1.3, 3.1], "r²SCAN+rVV10": [0.41, 1.53, -2.0, 0.7, 2.5], "optB88-vdW": [0.45, 1.53, -1.9, 0.7, 2.6], "RPBE": [0.4, 1.48, -1.5, 1.1, 2.9], "bonds_at_the_saddle": "C–H 1.48 Å, H–O 1.28 Å", "log10_prefactor": 14.1}], "cod*": [{"step": "cod* → cyclo[CCH2CH2CHCHCH2CH2CH]* + H*", "rev-vdW-DF2": [-0.43, 0.15, 12.5, 12.6, 12.7], "r²SCAN+rVV10": [-0.47, 0.15, 12.5, 12.6, 12.7], "optB88-vdW": [-0.38, 0.2, 12.0, 12.2, 12.4], "RPBE": [-0.34, 0.22, 11.8, 12.0, 12.2], "bonds_at_the_saddle": "C–H 1.54 Å", "log10_prefactor": 14.0}, {"step": "cod* + O* → cyclo[CCH2CH2CHCHCH2CH2CH]* + OH*", "rev-vdW-DF2": [0.3, 1.26, 1.0, 3.1, 4.7], "r²SCAN+rVV10": [0.33, 1.35, -0.1, 2.3, 4.0], "optB88-vdW": [0.32, 1.28, 0.7, 2.9, 4.5], "RPBE": [0.33, 1.28, 0.7, 2.9, 4.5], "bonds_at_the_saddle": "C–H 1.47 Å, H–O 1.27 Å", "log10_prefactor": 14.2}, {"step": "cod* → cod(g)", "rev-vdW-DF2": [2.36, 2.36, -7.3, -2.7, 0.5], "r²SCAN+rVV10": [2.85, 2.85, -12.5, -7.0, -3.1], "optB88-vdW": [2.04, 2.04, -3.9, 0.2, 3.0], "RPBE": [0.11, 0.11, 13.0, 13.1, 13.1], "log10_prefactor": 18.1}]}, "the_precursor_alone": {"about": "One dose and purge of the precursor on the clean face at 400 °C, in rev-vdW-DF2's simulation.", "gases_given_off_less_taken_up_per_nm2": {"H2(g)": 9.4, "Ru(CH2CHCH2)2(cod)(g)": -1.2}, "left_on_each_nm2": {"CCHCHC*": 4.4}, "one_of_its_routes": "Ru(CH2CHCH2)2(cod)(g) → Ru(s) + 7/2 CCHCHC* + 15/2 H2(g)", "steps": [{"step": "Ru(CH2CHCH2)2(cod)(g) → Ru(CH2CHCH2)2(cod)*", "values": "as above"}, {"step": "Ru(CH2CHCH2)2(cod)* → Ru(CH2CHCH2)(CH2CCH2)(cod)* + H*", "times": "1/2", "values": "as above"}, {"step": "Ru(CH2CHCH2)2(cod)* → Ru(CH2CHCH2)(CH2CHCH)(cod)* + H*", "times": "1/2", "values": "as above"}, {"step": "Ru(CH2CHCH2)(CH2CCH2)(cod)* → Ru(CH2CHCH2)(cod)* + CH2CCH2*", "times": "1/2", "rev-vdW-DF2": [-0.38, 0.45, 7.4, 8.4, 9.1], "r²SCAN+rVV10": [-0.39, 0.52, 6.7, 7.8, 8.6], "optB88-vdW": [-0.46, 0.32, 8.9, 9.6, 10.1], "RPBE": [-0.69, 0.3, 9.0, 9.7, 10.2], "bonds_at_the_saddle": "Ru–C 3.10 Å", "log10_prefactor": 12.4}, {"step": "Ru(CH2CHCH2)(CH2CHCH)(cod)* → Ru(CH2CHCH2)(cod)* + CH2CHCH*", "times": "1/2", "values": "as above"}, {"step": "Ru(CH2CHCH2)(cod)* → Ru(cod)* + CH2CHCH2*", "values": "as above"}, {"step": "Ru(cod)* → Ru(cyclo[CCH2CH2CHCHCH2CH2CH])* + H*", "values": "as above"}, {"step": "Ru(cyclo[CCH2CH2CHCHCH2CH2CH])* → Ru* + cyclo[CCH2CH2CHCHCH2CH2CH]*", "values": "as above"}, {"step": "cyclo[CCH2CH2CHCHCH2CH2CH]* → cyclo[CCCH2CH2CHCHCH2CH2]* + H*", "values": "as above"}, {"step": "cyclo[CCCH2CH2CHCHCH2CH2]* → cyclo[CCCH2CH2CHCHCH2CH]* + H*", "values": "as above"}, {"step": "cyclo[CCCH2CH2CHCHCH2CH]* → cyclo[CCCH2CH2CCHCH2CH]* + H*", "values": "as above"}, {"step": "cyclo[CCCH2CH2CCHCH2CH]* → cyclo[CCCH2CH2CCCH2CH]* + H*", "values": "as above"}, {"step": "cyclo[CCCH2CH2CCCH2CH]* → CCH2CH2CCCH2CHC*", "values": "as above"}, {"step": "CCH2CH2CCCH2CHC* → CCH2CH2CCCHCHC* + H*", "values": "as above"}, {"step": "CCH2CH2CCCHCHC* → CCHCH2CCCHCHC* + H*", "values": "as above"}, {"step": "CCHCH2CCCHCHC* → CCH2CHC* + CCHCHC*", "values": "as above"}, {"step": "CCH2CHC* → CCHCHC* + H*", "values": "as above"}, {"step": "CH2CHCH2* → CH2CHCH* + H*", "values": "as above"}, {"step": "CH2CCH2* → CH2CCH* + H*", "times": "1/2", "rev-vdW-DF2": [-0.5, 0.41, 9.6, 10.2, 10.7], "r²SCAN+rVV10": [-0.56, 0.44, 9.4, 10.0, 10.5], "optB88-vdW": [-0.38, 0.46, 9.1, 9.8, 10.3], "RPBE": [-0.44, 0.44, 9.3, 10.0, 10.4], "bonds_at_the_saddle": "C–H 1.62 Å", "log10_prefactor": 13.8}, {"step": "CH2CHCH* → CH2CHC* + H*", "times": "3/2", "values": "as above"}, {"step": "CH2CCH* → CH2C* + CH*", "times": "1/2", "rev-vdW-DF2": [-0.5, 0.78, 4.8, 6.2, 7.2], "r²SCAN+rVV10": [-0.6, 0.8, 4.5, 6.0, 7.0], "optB88-vdW": [-0.54, 0.76, 5.0, 6.4, 7.4], "RPBE": [-0.48, 0.77, 4.9, 6.3, 7.3], "bonds_at_the_saddle": "C–C 2.04 Å", "log10_prefactor": 13.1}, {"step": "CH2CHC* → CHCHC* + H*", "times": "3/2", "values": "as above"}, {"step": "CH2C* → CHC* + H*", "times": "1/2", "rev-vdW-DF2": [-0.1, 0.81, 6.2, 7.5, 8.4], "r²SCAN+rVV10": [-0.18, 0.77, 6.6, 7.8, 8.7], "optB88-vdW": [0.03, 0.94, 4.8, 6.3, 7.4], "RPBE": [0.05, 0.93, 4.9, 6.4, 7.4], "bonds_at_the_saddle": "C–H 1.48 Å", "log10_prefactor": 14.6}, {"step": "CHC* → CH* + C*", "times": "1/2", "values": "as above"}, {"step": "CH* → C* + H*", "values": "as above"}, {"step": "CHCHC* + C* → CCHCHC*", "times": "3/2", "rev-vdW-DF2": [-0.28, 1.02, 2.0, 3.9, 5.3], "r²SCAN+rVV10": [-0.14, 1.16, 0.5, 2.7, 4.2], "optB88-vdW": [-0.3, 1.04, 1.8, 3.8, 5.1], "RPBE": [-0.34, 1.01, 2.1, 4.0, 5.4], "bonds_at_the_saddle": "C–C 2.00 Å", "log10_prefactor": 12.9}, {"step": "2 H* → H2*, with no saddle by assumption", "times": "15/2", "values": "as above"}, {"step": "H2* → H2(g)", "times": "15/2", "values": "as above"}, {"step": "Ru* → Ru(s)", "values": "as above"}]}, "by_thermodynamics": {"about": "Each reactant's most favourable overall reaction by itself or with the film, whatever its rate, among the calculated solids and this network's gases, by rev-vdW-DF2's free energy at 300 °C.", "Ru(CH2CHCH2)2(cod)": {"reaction": "Ru(CH2CHCH2)2(cod)(g) → Ru(s) + 17/2 C(s) + 11/2 CH4(g)", "electronic energy, and free energy at 200, 300 and 400 °C with each gas at 1 bar, in eV": {"rev-vdW-DF2": [-6.22, -9.61, -10.24, -10.86], "r²SCAN+rVV10": [-6.38, -9.77, -10.4, -11.01], "optB88-vdW": [-6.31, -9.7, -10.33, -10.94], "RPBE": [-6.24, -9.63, -10.26, -10.87]}, "agreement": "The functionals agree on the sign at 300 °C, where they differ by up to 0.16 eV, or 2% of its mean size."}, "O3": {"reaction": "3/2 Ru(s) + O3(g) → 3/2 RuO2(s)", "electronic energy, and free energy at 200, 300 and 400 °C with each gas at 1 bar, in eV": {"rev-vdW-DF2": [-6.59, -5.51, -5.3, -5.09], "r²SCAN+rVV10": [-7.4, -6.32, -6.11, -5.9], "optB88-vdW": [-7.05, -5.96, -5.75, -5.54], "RPBE": [-5.23, -4.15, -3.94, -3.73]}, "agreement": "The functionals agree on the sign at 300 °C, where they differ by up to 2.17 eV, or 41% of its mean size."}}, "decomposition_in_the_gas": {"method": "Single points in Gaussian bases in our DFT code, on PBE0-D3(BJ) structures, for the single steps that a search with the learned potential OrbMol-v2 found likeliest. Saddles have transition-state theory's rates, and bonds that break without one a ceiling, from rejoining at every collision. The rates are for 10 Pa of the vapour in 100 Pa of N2, and are forward ones alone, so less is lost where the products rejoin. Surfaces, chains and routes of several steps aren't counted, and can be far faster. Against 5 measured rates of silanes' and aluminium alkyls' eliminations at high pressure, the rates were off by a mean factor of 18.1 in ωB97M-V, 19.8 in PBE0-D3(BJ) and 86.0 in r²SCAN-D4. As free-energy barriers, in ωB97M-V, 8 differences between them of over 0.2 eV (0.68 on average) were 29% off, and 100% had the right sign. So ωB97M-V missed our pass mark (tenfold, with differences under 50% off and 85% right in sign). No transition metal's rate was checked, nor the slowing at low pressure. These rates aren't in the simulation.", "Ru(CH2CHCH2)2(cod)": {"fastest_at_400_°C": "Ru(CH2CHCH2)2(cod) → Ru(CH2CHCH2)2 + cod", "doubts": ["A cyclic diene can pass its hydrogens to the metal and on to another ligand, or lose them as H2, in several steps, which the total lacks.", "Some of these results are doubtful; see the notes after them."], "log10 of a ceiling on the calculated channels' forward rate per second at 200, 300 and 400 °C": {"ωB97M-V": [-3.5, 0.9, 3.9], "PBE0-D3(BJ)": [-3.3, 1.1, 4.2], "r²SCAN-D4": [-2.5, 1.7, 4.6], "ωB97M(2)": [-7.9, -2.9, 0.6], "CCSD(T)": [-6.0, -1.3, 2.0]}, "notes_on_the_results": {"doubts": ["ωB97M-V's energy of Ru(CH2CHCH2)2(cod) → Ru(CH2CHCH2)2 + cod is 29 kJ/mol below CCSD(T)'s 273 (both electronic), so the main value is unsure.", "The energy of Ru(CH2CHCH2)2(cod) → Ru(CH2CHCH2)2 + cod by ωB97M(2) lies 37 kJ/mol outside the other functionals' 244 to 254 (all electronic). Either side may be wrong."]}}, "O3": {"fastest_at_400_°C": "O3 → O2 + O", "log10 of a ceiling on the calculated channels' forward rate per second at 200, 300 and 400 °C": {"ωB97M-V": [0.5, 1.8, 2.7], "PBE0-D3(BJ)": [0.5, 1.8, 2.7], "r²SCAN-D4": [-1.4, 0.2, 1.4], "ωB97M(2)": [0.3, 1.6, 2.5], "CCSD(T)": [-1.6, 0.1, 1.3]}}}}, "simulated_growth": {"about": "Simulated every 25 °C. Growth is the metal's atoms a nm² in the last cycle, and counts from 0.15. It's unlimited, as in chemical vapour deposition, if it's over 30 or if a dose of the precursor by itself still deposits over a quarter as much after 200 to 1,900 s of it, on the shared steps, which lack any traps or routes that this cycle's add. That deposit may then still be changing, by tenfold or more. What one reactant deposits otherwise is named at about that share, and etching is a net loss of the metal. Such rates assume an endless supply of gas. Self-limited growth needn't be saturated, since the cycle may clear the residues that stop a reactant by itself. A window is where growth is self-limited, the metal's share of the deposit is within 9 at.% of the film's, the precursor doesn't go on depositing with its residues, and no foreign solid is named. One is named only if it's favoured at the end of every dose (in unlimited growth, of the precursor's), among the elements and the incomplete set of compounds, nearly all binary, that were calculated. The face also has to hold over one atom a nm² of each of its foreign elements, even if only in whole ligands, so a solid may be favoured within a window too. Of several, the one that gains most for each of its atoms is named, though another may be more stable. Where the cycles swing, and no solid passes that test in all of them, one that passes it in over half of them is named. All four functionals put every checked deposition from a halide, a carbonyl or RuO4 too far uphill, by about half of its enthalpy's mean size, so a lack of growth, or etching, may be false even where they agree.", "doubt": "The precursor's carbon has no sink in the model's main runs, so any that stays shuts the face, and limits the growth by assumption. A lack of deposition by the precursor alone, or a window's upper end, is therefore no sign that it's stable. In the other limit, if its carbon can also become graphite with no barrier, which may be too easy, the precursor alone first goes on depositing at 350 °C in rev-vdW-DF2. Only bare C atoms and chains become graphite, so any other fragments can jam the face, and delay that by over 100 K. At 350 to 375 °C in rev-vdW-DF2; 400 °C in optB88-vdW the cycles don't settle, but swing, and their mean is given. Such swings need the model's uniform layer, and may not be real. Up to 400 °C the film is etched as RuO4 in only some functionals (350 to 400 °C in RPBE), so that may be their error. Whether rev-vdW-DF2 has a window rests on which adsorbates are assumed to crowd each other.", "rev-vdW-DF2": {"outcomes": {"50 to 350 °C": "no growth of Ru, with solid RuO2 favoured", "375 °C": "self-limited growth, with solid RuO2 favoured", "400 to 650 °C": "self-limited growth"}, "°C": [100, 150, 200, 250, 300, 350, 400], "Ru in a cycle": [0, 0, 0, 0, 0, 0.04, 1.4], "Ru from the precursor alone, with no sink for its carbon": [0, 0, 0, 0, 0, 0, 0], "Ru from the precursor alone, if its residues can form solids, and its carbon graphite, with no barrier": [0.02, 0, 0, 0, 0, 2.2, 2.2], "where_the_layer_swings_from_cycle_to_cycle_so_that_the_last_ones'_mean_is_given": "350 to 375 °C", "C left in broken ligands by its first dose": [15, 17, 17, 18, 18, 18, 18], "at_350_°C_where_the_cycles_give_no_growth": {"left_on_each_nm2": {"O*": 16, "CCHCHC*": 4.3}}}, "r²SCAN+rVV10": {"outcomes": {"50 to 275 °C": "no growth of Ru, with solid RuO2 favoured", "300 to 325 °C": "no growth of Ru, with solid C favoured", "350 to 375 °C": "no growth of Ru, with solid RuO2 favoured", "400 to 425 °C": "no growth of Ru, with solid C favoured", "450 °C": "self-limited growth, with solid RuO2 favoured", "475 to 650 °C": "self-limited growth"}, "°C": [100, 150, 200, 250, 300, 350, 400], "Ru in a cycle": [0, 0, 0, 0, 0, 0, 0], "Ru from the precursor alone, with no sink for its carbon": [0, 0, 0, 0, 0, 0, 0], "Ru from the precursor alone, if its residues can form solids, and its carbon graphite, with no barrier": [0.0094, 0, 0, 0, 0, 0, 2.2], "where_the_layer_swings_from_cycle_to_cycle_so_that_the_last_ones'_mean_is_given": "450 °C", "C left in broken ligands by its first dose": [15, 17, 17, 17, 18, 18, 18], "at_400_°C_where_the_cycles_give_no_growth": {"left_on_each_nm2": {"O*": 16, "CCHCHC*": 4.4}}}, "optB88-vdW": {"outcomes": {"50 to 375 °C": "no growth of Ru, with solid RuO2 favoured", "400 °C": "self-limited growth, with solid RuO2 favoured", "425 to 650 °C": "self-limited growth"}, "°C": [100, 150, 200, 250, 300, 350, 400], "Ru in a cycle": [0, 0, 0, 0, 0, 0, 0.65], "Ru from the precursor alone, with no sink for its carbon": [0, 0, 0, 0, 0, 0, 0], "Ru from the precursor alone, if its residues can form solids, and its carbon graphite, with no barrier": [0, 0, 0, 0, 0, 2.2, 2.3], "still_changing_in_the_last_cycle": "375 °C", "where_the_layer_swings_from_cycle_to_cycle_so_that_the_last_ones'_mean_is_given": "400 °C", "C left in broken ligands by its first dose": [16, 17, 17, 18, 18, 18, 18], "at_375_°C_where_the_cycles_give_no_growth": {"left_on_each_nm2": {"O*": 16, "CCHCHC*": 4.4}}}, "RPBE": {"outcomes": {"50 to 325 °C": "no growth of Ru, with solid RuO2 favoured", "350 to 650 °C": "etching"}, "°C": [100, 150, 200, 250, 300, 350, 400], "Ru in a cycle": [0, 0, 0, 0, 0, -1.0, -1.1], "Ru from the precursor alone, with no sink for its carbon": [0, 0, 0, 0, 0, 0, 0], "Ru from the precursor alone, if its residues can form solids, and its carbon graphite, with no barrier": [0, 0, 0, 0, 0, 0, 0], "C left in broken ligands by its first dose": [0, 0, 0, 0, 0, 0, 0], "at_325_°C_where_the_cycles_give_no_growth": {"left_on_each_nm2": {"O*": 14}}}, "rev-vdW-DF2, if every adsorbate crowds every other": {"50 to 175 °C": "no growth of Ru, with solid RuO2 favoured", "200 °C": "no growth of Ru", "225 to 450 °C": "no growth of Ru, with solid C favoured", "475 °C": "self-limited growth, with solid C favoured", "500 °C": "no growth of Ru, with solid RuO2 favoured", "525 to 650 °C": "self-limited growth, with solid C favoured"}}, "one_simulated_cycle": {"about": "Cycle 3 of rev-vdW-DF2's simulation at 400 °C, on each nm². Only the largest amounts are given.", "doses": [{"dose": "Ru(CH2CHCH2)2(cod)", "gases_given_off_less_taken_up": {"H2(g)": 12, "CO(g)": 3.9, "CO2(g)": 3.7, "Ru(CH2CHCH2)2(cod)(g)": -1.4, "H2O(g)": 0.51, "cod(g)": 0.024, "C2H2(g)": 0.0077}, "left_after_its_purge": {"O*": 3.9, "CCHCHC*": 2.2, "C*": 1.8, "C2*": 0.1, "CCHCHCC*": 0.083}}, {"dose": "O3", "gases_given_off_less_taken_up": {"O2(g)": 22000000, "O3(g)": -15000000, "CO2(g)": 11, "H2(g)": 2.0, "H2O(g)": 0.34}, "left_after_its_purge": {"O*": 16}}]}, "simulated_window_up_to_400_°C": {"rev-vdW-DF2": "400 °C", "r²SCAN+rVV10": "none", "optB88-vdW": "none", "RPBE": "none", "agreement": "The functionals disagree on whether there is one.", "rev-vdW-DF2, if every adsorbate crowds every other": "none", "what the precursor's own deposition leaves of each window if its carbon can also become graphite with no barrier": {"rev-vdW-DF2": "none"}, "caveat": "Within rev-vdW-DF2's window, a long dose of the precursor by itself favours solid C. It might go on decomposing on that solid, which the model can't show, so a real window may end far lower.", "solids_within_a_cycle": "At 400 °C rev-vdW-DF2 favours solid C after Ru(CH2CHCH2)2(cod), by 0.53 eV an atom; and RuO2 after O3, by 0.73 eV an atom. The model keeps such atoms on top, for another dose to remove, so a real film may be less pure, or that solid.", "self-limited growth, without the window's other conditions": {"rev-vdW-DF2": "375 to 400 °C", "r²SCAN+rVV10": "none", "optB88-vdW": "400 °C", "RPBE": "none"}}}